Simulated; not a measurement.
{"formula": "Na2UI6", "space_group": "R-3", "property": "band gap", "method": {"name": "HSE06, without phonons or spin–orbit coupling", "program": "dft", "known_error": "We have no test on such magnets, and in our tests on four magnetic dioxides of actinides HSE06 missed the measured gap by 0.3 eV on average."}, "notes": ["Whether the gap is direct is judged in the zone of the magnetic cell, which is twice as large as the crystal's primitive cell and folds its bands.", "HSE06 with spin–orbit coupling isn't set up here for magnets.", "Spin–orbit coupling, which is left out, splits a partly filled f shell, and may change this gap markedly.", "The remaining notes are on the crystal's structure and ground state.", "A partly filled 5f shell has several states in r²SCAN, and a calculation can end in one that is up to 0.1 eV per atom above the lowest, with another gap and another ranking of the magnetic orders.", "The ground state's moments on uranium are the spins alone, without the orbital moments that spin–orbit coupling brings. The real moments on uranium, and their order, may be quite different, or they may vanish.", "r²SCAN puts the filled 5f levels of uranium too high and the empty ones too low, so the real gap may be much wider than r²SCAN's, as it was by 1.5 to 2 eV in our tests of three dioxides.", "r²SCAN+rVV10 can choose the wrong magnetic order, or give one to a crystal that really has none."], "caution": "The crystal's structure or ground state is in some doubt; see the notes after the results.", "values": {"band_gap_eV": 2.57, "gap_type": "indirect", "least_direct_gap_eV": 2.66, "band_gap_with_spin_orbit_eV": null}, "structure": {"cell": {"a": 7.714, "c": 20.765}, "sites": [["Na", "6c", 0, 0, 0.3311], ["U", "3a", 0, 0, 0], ["I", "18f", 0.005, 0.3201, 0.0853]], "relaxed_in": "r²SCAN+rVV10", "starting_structure": "a calculated one from the Materials Project"}, "ground_state": {"method": "r²SCAN+rVV10", "program": "dft", "energy_above_hull_meV_per_atom": 0, "band_gap_eV": 0.97, "band_gap_with_spin_orbit_eV": 0.76, "magnetic_order": "antiferromagnetic", "kind_of_order_is_decided_in_this_method": false}, "notes_on_the_results": {"notes": ["The remaining notes are on the crystal's structure and ground state.", "The magnetic order is undecided, since the states that were compared may fill their orbitals differently.", "In its magnetic order, a distortion strains the crystal by up to 0.4% and shifts atoms by up to 0.01 Å, which is averaged out in the structure that is given.", "The ground state's band edges weren't searched for again with spin–orbit coupling, so its gap with that may be too wide."]}, "run_times": {"this_property": ["HSE06 single point with band energies, 2 runs (18 atoms, 12 k-points, bands at 9 k-points, spin-polarised): 12 to 39 min each on 32 vCPUs (AMD EPYC).", "PBEsol+U single point, 2 runs (18 atoms, 4 k-points, spin-polarised): 15 to 33 s each on 4 vCPUs (AMD EPYC).", "PBEsol+U search for the lowest filling of the orbitals (18 atoms, 4 k-points, spin-polarised, light settings): 2.1 min on 4 vCPUs (AMD EPYC).", "Together these used 27 vCPU-hours."]}}